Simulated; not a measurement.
{"subject": "A step of wet etching: the In–P bond of In(OH)₂(H₂O)–PH₂, attacked in water by HF, with 2 further water molecules", "context": "The cluster is a free molecule that stands for one site of InP, with no lattice to hold it. A metal starts with at most four neighbours here, fewer than it has in many solids, and so may react far more easily than its film. Its levels include its uptake of water, which is taken to be fast, so they aren't like for like with a nonmetal's. It can take up only the case's own few waters, which it shares with any second metal, so it may still have too few. The etchant is met in dilute HF. Clusters and etchants are crossed systematically, so this needn't be a workable etch, and one step's rate isn't a film's etch rate.", "cluster_smiles": "[OH][In:1]([OH])(<-[OH2])[PH2:2]", "etchant_smiles": "[FH:3]", "numbered_atoms": "1 is the centre, 2 leaves it, and 3 or an atom like it attacks. Protons on N, O, S and halogens are free to move, so the names are of the starting forms.", "total_charge": 0, "method": {"search": "A learned potential (OrbMol-v2), with a correction for the solvent that we fitted to DFT, searched at random for the complexes, intermediates and saddles, with protons passing directly or by way of the other molecules. It kept only paths on which the named etchant breaks the named bond, though a water may bind the centre too, and which leave the cluster's other bonds whole. So an attack by another of the molecules, on another bond or on a capping group may be faster. Most of that search ran on a quicker network that we taught to copy the potential, which then refined the lowest. A second search tried more of the waters on each metal, and other ways of sharing them and their protons, at the minima and saddles of the likelier paths, and a third did so again at those that then seemed to decide the barrier. DFT converged those that seemed clearly lower, and ωB97M-V chose among them. B3LYP-D4 binds each of a metal's ligands about 10 kJ/mol more weakly than ωB97M-V. That, and its liking for H₃O⁺, were then allowed for in choosing those forms, the paths and the side wells. All structures are closed shells, so no path by way of radicals, or of the solid's own electrons and holes, was searched.", "structures_and_vibrations": "B3LYP-D4 in PySCF, in a C-PCM continuum of water with SMD's radii (but at least 2 Å for metals), then converged the lowest candidates, followed each saddle downhill to both its ends by relaxations in short steps, and gave the vibrations, by differences of its forces. Its basis is def2-SVP on H to F, and def2-TZVP on heavier atoms without the main groups' f functions, with diffuse functions on N, chalcogens and halogens. Every structure, vibration and energy here is from DFT or beyond. ", "energies": "Final energies are single points by PySCF, in the def2-TZVPD basis with density fitting, in SMD's continuum of water at 25 °C, with SMD18's radii for Br and I and at least 2 Å for each metal. Elements past Kr have def2's scalar-relativistic core potentials, and there is no other relativity, no spin–orbit coupling and no counterpoise correction. The second continuum is C-PCM, with 1.2 times the van der Waals radii (1.32 Å for H, and at least 2.4 Å for metals) and no surface tensions. The values in a vacuum are on the same structures. There most ions with two or more negative charges don't bind their last electrons, which only the basis holds in. CCSD(T) is a composite estimate of its basis limit in a vacuum, with ωB97M-V's solvation energy added: Hartree–Fock in quadruple zeta, MP2's correlation extrapolated from triple and quadruple zeta (both by PySCF), and Psi4's DLPNO-CCSD(T) less its local MP2 in triple zeta, with its normal cut-offs, but for a tight one on pairs and looser ones on triples. The bases are jun-cc-pV(n+d)Z for H, B to F and Al to Cl, cc-pwCVnZ for the d block, and aug-cc-pwCVnZ less its highest diffuse shell for the heavier p block, with core potentials from Cu on. The d block's outer cores and the heavier p block's d shells are correlated, and other cores are frozen. On 14 small reactions of ours, the local approximation was 0.014 eV (0.6% of their mean size) from canonical CCSD(T) on average, and at most 0.04 eV (3%), and bound every complex a little too weakly.", "charges_and_bond_orders": "Charges, Wiberg's bond orders (both in intrinsic atomic orbitals) and frontier levels are ωB97M-V's in SMD. Atoms are numbered by their lines in that point's own structure, and angles are in degrees.", "free_energies": "A free energy adds to each method's energy the zero-point and thermal terms of a rigid rotor and harmonic oscillator, with Grimme's free-rotor entropy for soft modes, at 1 mol/L. Each state is the lowest arrangement that was found for it, with no symmetry number or entropy of conformers, so values are for one bond. Changes of conformer and of hydrogen bonds, the moves of protons away from an intermediate's centre or within the reactants' and products' complexes, and a metal's uptake of water are all taken to be fast.", "barriers_and_rates": "The barrier is the largest rise in free energy along the path, from the separate reactants, their complex, or any intermediate that is reached before that rise's top. B3LYP-D4, with estimated thermal terms, judges which minima off the path are so reached. But where such a minimum seemed deep enough to raise the barrier, and its way in lay within about 30 kJ/mol of that top, ωB97M-V at 25 °C settles it for all methods. Every method's barrier is along the path that is lowest by ωB97M-V, which needn't be its own lowest. Rates are Eyring's, with no tunnelling or recrossing. The continuum is that of pure water at 25 °C at every temperature, which is a rough stand-in for a hot or concentrated bath, and its own entropy is counted in the energy. Bringing molecules together costs a gas's entropy here, so a barrier from the separate reactants probably grows too fast with temperature, by roughly 15 kJ/mol in 100 K, and these rates give no reliable activation energy."}, "known_errors": "These calculations missed their check against measurements, in every method. On 31 measured rates of molecules in water, ωB97M-V's barriers are 13 kJ/mol (17%) off on average, which is over a hundredfold in rate. It orders 49 of 53 clearly different pairs of molecules' rates rightly, but its differences are about as far off as the measured ones are large. Against 19 etch rates of Si, Ge and their compounds, each taken as one site's barrier, it's 27 kJ/mol (30%) off, and orders only 16 of 21 clear pairs rightly, so it doesn't predict selectivities. Its 22 activation energies are 30 kJ/mol (51%) too low on average. No molecule tested an oxidation, fluoride's attack on Si, or any bond of Si or Ge but Si–O, and nothing tested HfO₂, ZrO₂, a low-k film or any III–V compound but AlN. For metals, ωB97M-V's barriers are 15 kJ/mol (29%) too low on average for eight exchanges on dissolved Al and Ga. Against nine etch rates of metals' oxides they are 44 (54%) too low, and order only 8 of 14 clear pairs rightly. In our own tests, three new searches in place of the one, with an earlier and less thorough way of following them up, moved 102 barriers by 4 kJ/mol (6%) on average, 13 of them by over 10, and by at most 26. Converging and vibrating the structures again in a triple-zeta basis on every atom moved 21 smaller cases' barriers by 1.2 kJ/mol (1.4%) on average, and by at most 4. The forces leave out the grid's response. Adding it, on a finer grid, moved 34 structures' free energies by 0.3 kJ/mol on average (0.4% of a typical barrier), and by at most 3.", "separate_reactants": {"about": "The zero of every level is the cluster alone at 1 mol/L, and the etchant together with its waters at 1 mol/L, each in the continuum. Its metal has taken up no more water there, so the other levels include any that it then binds.", "cluster": {"centre": "In2", "centre's_charge": 1.38, "centre's_neighbours": [{"atoms": "In2–P5", "group": "PH₂, which leaves", "length_ang": 2.504, "bond_order": 0.9, "charge": -0.27}, {"atoms": "In2–O1", "group": "OH", "length_ang": 2.073, "bond_order": 0.56, "charge": -1.01, "hydrogen_bonds_accepted": 0, "angle_from_the_leaving_atom": 126}, {"atoms": "In2–O3", "group": "OH", "length_ang": 2.071, "bond_order": 0.56, "charge": -1.01, "hydrogen_bonds_accepted": 0, "angle_from_the_leaving_atom": 129}, {"atoms": "In2–O4", "group": "OH₂", "length_ang": 2.327, "bond_order": 0.24, "charge": -0.73, "hydrogen_bonds_accepted": 0, "angle_from_the_leaving_atom": 102}], "highest_filled_eV": -9.118, "lowest_empty_eV": 0.24}, "etchant_with_its_waters": {"molecules": "HF + 2 H₂O", "highest_filled_eV": -11.916}}, "mechanism": "binding first: the metal takes a new group, beside its waters or in place of one, and the bond breaks afterwards", "lowest_path_found": [{"point": "the reactants' complex", "molecules": "InH₇PO₃⁺ + F⁻ + 2 H₂O", "free_energy_at_25_C_kJ_per_mol": {"ωB97M-V": -14.0, "PBE0-D3(BJ)": -20.6, "r²SCAN-D4": -23.8, "LC-ωPBE-D3(BJ)": -14.0, "CCSD(T)": -4.7, "ωB97M-V in C-PCM": -9.2}, "energy_without_thermal_terms_by_ωB97M-V_kJ_per_mol": -80.7, "centre": "In2", "centre's_charge": 1.4, "centre's_neighbours": [{"atoms": "In2–P5", "group": "PH₂, which leaves", "length_ang": 2.491, "bond_order": 0.96, "charge": -0.22}, {"atoms": "In2–O1", "group": "OH₂", "length_ang": 2.217, "bond_order": 0.32, "charge": -0.75, "hydrogen_bonds_accepted": 0, "angle_from_the_leaving_atom": 115}, {"atoms": "In2–O3", "group": "OH", "length_ang": 2.057, "bond_order": 0.57, "charge": -0.94, "hydrogen_bonds_accepted": 1, "angle_from_the_leaving_atom": 135}, {"atoms": "In2–O4", "group": "OH₂", "length_ang": 2.201, "bond_order": 0.34, "charge": -0.76, "hydrogen_bonds_accepted": 0, "angle_from_the_leaving_atom": 111}]}, {"point": "saddle 1", "what": "Between the two ends of its descents, H15 moves from F6 to P5.", "unstable_mode_per_cm": "719i", "that_mode_mostly_changes": ["F6–H15", "P5–H15"], "free_energy_at_25_C_kJ_per_mol": {"ωB97M-V": 64.8, "PBE0-D3(BJ)": 57.2, "r²SCAN-D4": 45.4, "LC-ωPBE-D3(BJ)": 51.5, "CCSD(T)": 74.1, "ωB97M-V in C-PCM": 60.4}, "energy_without_thermal_terms_by_ωB97M-V_kJ_per_mol": 10.2, "centre": "In2", "centre's_charge": 1.45, "centre's_neighbours": [{"atoms": "In2–P5", "group": "PH₃, which leaves", "length_ang": 2.541, "bond_order": 0.69, "charge": 0.01}, {"atoms": "In2–O1", "group": "OH", "length_ang": 2.061, "bond_order": 0.58, "charge": -1.0, "hydrogen_bonds_accepted": 0, "angle_from_the_leaving_atom": 125}, {"atoms": "In2–O3", "group": "OH", "length_ang": 2.085, "bond_order": 0.52, "charge": -0.95, "hydrogen_bonds_accepted": 1, "angle_from_the_leaving_atom": 121}, {"atoms": "In2–O4", "group": "OH₂", "length_ang": 2.332, "bond_order": 0.25, "charge": -0.74, "hydrogen_bonds_accepted": 0, "angle_from_the_leaving_atom": 98}, {"atoms": "In2–O8", "group": "OH₂", "length_ang": 2.39, "bond_order": 0.23, "charge": -0.76, "hydrogen_bonds_accepted": 0, "angle_from_the_leaving_atom": 86}], "other_changing_bonds": [{"atoms": "P5–H15", "length_ang": 1.57, "bond_order": 0.69}, {"atoms": "F6–H15", "length_ang": 1.322, "bond_order": 0.25}]}, {"point": "intermediate 1", "what": "an intermediate with the bond whole, and no new group other than water on the metal", "molecules": "InH₁₁PO₅⁺ + F⁻", "free_energy_at_25_C_kJ_per_mol": {"ωB97M-V": 20.0, "PBE0-D3(BJ)": 32.6, "r²SCAN-D4": 10.0, "LC-ωPBE-D3(BJ)": 15.2, "CCSD(T)": 29.6, "ωB97M-V in C-PCM": 15.8}, "energy_without_thermal_terms_by_ωB97M-V_kJ_per_mol": -42.0, "centre": "In2", "centre's_charge": 1.48, "centre's_neighbours": [{"atoms": "In2–P5", "group": "PH₃, which leaves", "length_ang": 2.702, "bond_order": 0.46, "charge": 0.2}, {"atoms": "In2–O1", "group": "OH", "length_ang": 2.086, "bond_order": 0.55, "charge": -1.01, "hydrogen_bonds_accepted": 0, "angle_from_the_leaving_atom": 98}, {"atoms": "In2–O3", "group": "OH", "length_ang": 2.086, "bond_order": 0.54, "charge": -1.02, "hydrogen_bonds_accepted": 0, "angle_from_the_leaving_atom": 99}, {"atoms": "In2–O4", "group": "OH₂", "length_ang": 2.333, "bond_order": 0.25, "charge": -0.75, "hydrogen_bonds_accepted": 0, "angle_from_the_leaving_atom": 87}, {"atoms": "In2–O7", "group": "OH₂", "length_ang": 2.338, "bond_order": 0.25, "charge": -0.75, "hydrogen_bonds_accepted": 0, "angle_from_the_leaving_atom": 86}, {"atoms": "In2–O8", "group": "OH₂", "length_ang": 2.328, "bond_order": 0.25, "charge": -0.75, "hydrogen_bonds_accepted": 0, "angle_from_the_leaving_atom": 163}]}, {"point": "saddle 2", "what": "Between the two ends of its descents, In2–F6 forms and In2–O7 breaks.", "unstable_mode_per_cm": "115i", "that_mode_mostly_changes": ["In2–F6"], "free_energy_at_25_C_kJ_per_mol": {"ωB97M-V": 42.3, "PBE0-D3(BJ)": 59.8, "r²SCAN-D4": 33.3, "LC-ωPBE-D3(BJ)": 41.7, "CCSD(T)": 53.1, "ωB97M-V in C-PCM": 35.3}, "energy_without_thermal_terms_by_ωB97M-V_kJ_per_mol": -12.9, "centre": "In2", "centre's_charge": 1.47, "centre's_neighbours": [{"atoms": "In2–P5", "group": "PH₃, which leaves", "length_ang": 2.785, "bond_order": 0.41, "charge": 0.19}, {"atoms": "In2–O1", "group": "OH", "length_ang": 2.06, "bond_order": 0.58, "charge": -1.0, "hydrogen_bonds_accepted": 0, "angle_from_the_leaving_atom": 89}, {"atoms": "In2–O3", "group": "OH", "length_ang": 2.06, "bond_order": 0.57, "charge": -0.99, "hydrogen_bonds_accepted": 0, "angle_from_the_leaving_atom": 95}, {"atoms": "In2–O4", "group": "OH₂", "length_ang": 2.383, "bond_order": 0.21, "charge": -0.73, "hydrogen_bonds_accepted": 0, "angle_from_the_leaving_atom": 81}, {"atoms": "In2–F6", "group": "F", "length_ang": 2.586, "bond_order": 0.15, "charge": -0.74, "hydrogen_bonds_accepted": 2, "angle_from_the_leaving_atom": 139}, {"atoms": "In2–O7", "group": "OH₂", "length_ang": 2.421, "bond_order": 0.2, "charge": -0.77, "hydrogen_bonds_accepted": 0, "angle_from_the_leaving_atom": 79}, {"atoms": "In2–O8", "group": "OH₂", "length_ang": 2.385, "bond_order": 0.22, "charge": -0.76, "hydrogen_bonds_accepted": 0, "angle_from_the_leaving_atom": 161}]}, {"point": "intermediate 2", "what": "an intermediate with the bond whole, and a new group other than water on the metal", "molecules": "InH₉PO₄F + H₂O", "free_energy_at_25_C_kJ_per_mol": {"ωB97M-V": 5.2, "PBE0-D3(BJ)": 19.6, "r²SCAN-D4": -2.0, "LC-ωPBE-D3(BJ)": 1.3, "CCSD(T)": 12.6, "ωB97M-V in C-PCM": -5.2}, "energy_without_thermal_terms_by_ωB97M-V_kJ_per_mol": -51.5, "centre": "In2", "centre's_charge": 1.5, "centre's_neighbours": [{"atoms": "In2–P5", "group": "PH₃, which leaves", "length_ang": 2.788, "bond_order": 0.4, "charge": 0.18}, {"atoms": "In2–O1", "group": "OH", "length_ang": 2.109, "bond_order": 0.48, "charge": -0.95, "hydrogen_bonds_accepted": 1, "angle_from_the_leaving_atom": 82}, {"atoms": "In2–O3", "group": "OH₂", "length_ang": 2.323, "bond_order": 0.25, "charge": -0.74, "hydrogen_bonds_accepted": 0, "angle_from_the_leaving_atom": 88}, {"atoms": "In2–O4", "group": "OH₂", "length_ang": 2.357, "bond_order": 0.22, "charge": -0.72, "hydrogen_bonds_accepted": 0, "angle_from_the_leaving_atom": 90}, {"atoms": "In2–F6", "group": "F", "length_ang": 2.089, "bond_order": 0.41, "charge": -0.74, "hydrogen_bonds_accepted": 0, "angle_from_the_leaving_atom": 177}, {"atoms": "In2–O8", "group": "OH", "length_ang": 2.083, "bond_order": 0.55, "charge": -1.01, "hydrogen_bonds_accepted": 0, "angle_from_the_leaving_atom": 86}]}, {"point": "saddle 3", "what": "Between the two ends of its descents, In2–P5 breaks.", "unstable_mode_per_cm": "46i", "that_mode_mostly_changes": ["In2–P5"], "free_energy_at_25_C_kJ_per_mol": {"ωB97M-V": 8.9, "PBE0-D3(BJ)": 26.0, "r²SCAN-D4": 7.0, "LC-ωPBE-D3(BJ)": 9.8, "CCSD(T)": 14.7, "ωB97M-V in C-PCM": 1.0}, "energy_without_thermal_terms_by_ωB97M-V_kJ_per_mol": -45.8, "centre": "In2", "centre's_charge": 1.58, "centre's_neighbours": [{"atoms": "In2–P5", "group": "PH₃, which leaves", "length_ang": 3.517, "bond_order": 0.14, "charge": 0.08}, {"atoms": "In2–O1", "group": "OH", "length_ang": 2.068, "bond_order": 0.54, "charge": -0.94, "hydrogen_bonds_accepted": 1, "angle_from_the_leaving_atom": 77}, {"atoms": "In2–O3", "group": "OH", "length_ang": 2.051, "bond_order": 0.58, "charge": -0.99, "hydrogen_bonds_accepted": 0, "angle_from_the_leaving_atom": 71}, {"atoms": "In2–O4", "group": "OH₂", "length_ang": 2.296, "bond_order": 0.27, "charge": -0.74, "hydrogen_bonds_accepted": 0, "angle_from_the_leaving_atom": 105}, {"atoms": "In2–F6", "group": "F", "length_ang": 2.054, "bond_order": 0.44, "charge": -0.73, "hydrogen_bonds_accepted": 0, "angle_from_the_leaving_atom": 166}, {"atoms": "In2–O8", "group": "OH₂", "length_ang": 2.338, "bond_order": 0.24, "charge": -0.72, "hydrogen_bonds_accepted": 0, "angle_from_the_leaving_atom": 78}]}, {"point": "the products' complex", "molecules": "InH₈O₅F + H₃P", "free_energy_at_25_C_kJ_per_mol": {"ωB97M-V": 2.1, "PBE0-D3(BJ)": 26.7, "r²SCAN-D4": 2.0, "LC-ωPBE-D3(BJ)": 5.8, "CCSD(T)": 6.8, "ωB97M-V in C-PCM": -3.3}, "energy_without_thermal_terms_by_ωB97M-V_kJ_per_mol": -43.9, "centre": "In2", "centre's_charge": 1.59, "centre's_neighbours": [{"atoms": "In2–P5", "group": "PH₃, which leaves", "length_ang": 4.504, "bond_order": 0, "charge": 0.06}, {"atoms": "In2–O1", "group": "OH", "length_ang": 2.072, "bond_order": 0.56, "charge": -1.01, "hydrogen_bonds_accepted": 0}, {"atoms": "In2–O3", "group": "OH", "length_ang": 2.072, "bond_order": 0.55, "charge": -1.01, "hydrogen_bonds_accepted": 0}, {"atoms": "In2–O4", "group": "OH₂", "length_ang": 2.35, "bond_order": 0.23, "charge": -0.72, "hydrogen_bonds_accepted": 0}, {"atoms": "In2–F6", "group": "F", "length_ang": 2.093, "bond_order": 0.41, "charge": -0.74, "hydrogen_bonds_accepted": 0}, {"atoms": "In2–O7", "group": "OH₂", "length_ang": 2.359, "bond_order": 0.22, "charge": -0.73, "hydrogen_bonds_accepted": 0}, {"atoms": "In2–O8", "group": "OH₂", "length_ang": 2.32, "bond_order": 0.24, "charge": -0.72, "hydrogen_bonds_accepted": 0}]}], "barrier": {"at_25_C_kJ_per_mol": {"ωB97M-V": 95.8, "PBE0-D3(BJ)": 95.4, "r²SCAN-D4": 84.7, "LC-ωPBE-D3(BJ)": 80.0, "CCSD(T)": 99.1, "ωB97M-V in C-PCM": 98.2}, "range_over_the_methods_kJ_per_mol": 19.1, "that_range_as_percent_of_ωB97M-V's_barrier": 20, "by_ωB97M-V_it_runs": "from intermediate 3, a side well that is reached more easily than that top, to saddle 1", "its_parts_by_ωB97M-V_kJ_per_mol": {"energy_in_a_vacuum": 149.2, "the_continuum": -42.3, "zero_point_energy": -13.8, "thermal_enthalpy": -1.6, "minus_T_times_entropy": 4.2}, "the_same_rise_by_the_structures'_B3LYP-D4_kJ_per_mol": 96.2}, "rates": [{"celsius": 25, "barrier_by_ωB97M-V_kJ_per_mol": 95.8, "log10_of_the_rate_per_second_with_1_mol_per_L_of_etchant": {"ωB97M-V": -4.0, "PBE0-D3(BJ)": -3.9, "r²SCAN-D4": -2.1, "LC-ωPBE-D3(BJ)": -1.2, "CCSD(T)": -4.6, "ωB97M-V in C-PCM": -4.4}}, {"celsius": 80, "barrier_by_ωB97M-V_kJ_per_mol": 96.1, "log10_of_the_rate_per_second_with_1_mol_per_L_of_etchant": {"ωB97M-V": -1.4, "PBE0-D3(BJ)": -1.2, "r²SCAN-D4": 0.3, "LC-ωPBE-D3(BJ)": 1.0, "CCSD(T)": -1.8, "ωB97M-V in C-PCM": -1.7}}], "another_path": {"mechanism": "binding first: the metal takes a new group, beside its waters or in place of one, and the bond breaks afterwards", "points": ["the reactants' complex", {"point": "saddle 4", "what": "Between the two ends of its descents, In2–F6 forms.", "unstable_mode_per_cm": "100i", "that_mode_mostly_changes": ["In2–F6"], "free_energy_at_25_C_kJ_per_mol": {"ωB97M-V": 9.0, "PBE0-D3(BJ)": 7.9, "r²SCAN-D4": -1.8, "LC-ωPBE-D3(BJ)": 13.6, "CCSD(T)": 20.8, "ωB97M-V in C-PCM": 2.7}, "energy_without_thermal_terms_by_ωB97M-V_kJ_per_mol": -64.8, "centre": "In2", "centre's_charge": 1.38, "centre's_neighbours": [{"atoms": "In2–P5", "group": "PH₂, which leaves", "length_ang": 2.49, "bond_order": 0.95, "charge": -0.22}, {"atoms": "In2–O1", "group": "OH₂", "length_ang": 2.249, "bond_order": 0.29, "charge": -0.75, "hydrogen_bonds_accepted": 0, "angle_from_the_leaving_atom": 123}, {"atoms": "In2–O3", "group": "OH", "length_ang": 2.097, "bond_order": 0.51, "charge": -0.96, "hydrogen_bonds_accepted": 1, "angle_from_the_leaving_atom": 128}, {"atoms": "In2–O4", "group": "OH₂", "length_ang": 2.213, "bond_order": 0.34, "charge": -0.76, "hydrogen_bonds_accepted": 0, "angle_from_the_leaving_atom": 118}, {"atoms": "In2–F6", "group": "F", "length_ang": 2.654, "bond_order": 0.14, "charge": -0.71, "hydrogen_bonds_accepted": 2, "angle_from_the_leaving_atom": 84}]}, {"point": "intermediate 3", "what": "an intermediate with the bond whole, and a new group other than water on the metal", "molecules": "InH₅PO₂F + 3 H₂O", "free_energy_at_25_C_kJ_per_mol": {"ωB97M-V": -31.0, "PBE0-D3(BJ)": -35.6, "r²SCAN-D4": -39.4, "LC-ωPBE-D3(BJ)": -28.5, "CCSD(T)": -24.9, "ωB97M-V in C-PCM": -37.8}, "energy_without_thermal_terms_by_ωB97M-V_kJ_per_mol": -96.7, "centre": "In2", "centre's_charge": 1.4, "centre's_neighbours": [{"atoms": "In2–P5", "group": "PH₂, which leaves", "length_ang": 2.495, "bond_order": 0.95, "charge": -0.23}, {"atoms": "In2–O1", "group": "OH", "length_ang": 2.069, "bond_order": 0.54, "charge": -0.94, "hydrogen_bonds_accepted": 1, "angle_from_the_leaving_atom": 132}, {"atoms": "In2–O3", "group": "OH₂", "length_ang": 2.228, "bond_order": 0.31, "charge": -0.75, "hydrogen_bonds_accepted": 0, "angle_from_the_leaving_atom": 114}, {"atoms": "In2–F6", "group": "F", "length_ang": 2.085, "bond_order": 0.4, "charge": -0.68, "hydrogen_bonds_accepted": 1, "angle_from_the_leaving_atom": 115}]}, {"point": "saddle 5", "what": "Between the two ends of its descents, H11 moves from O4 to P5, H18 moves from O1 to O8 and H19 moves from O8 to O4.", "unstable_mode_per_cm": "1094i", "that_mode_mostly_changes": ["O4–H11", "P5–H11"], "free_energy_at_25_C_kJ_per_mol": {"ωB97M-V": 65.2, "PBE0-D3(BJ)": 49.5, "r²SCAN-D4": 42.2, "LC-ωPBE-D3(BJ)": 50.3, "CCSD(T)": 71.5, "ωB97M-V in C-PCM": 60.6}, "energy_without_thermal_terms_by_ωB97M-V_kJ_per_mol": 8.8, "centre": "In2", "centre's_charge": 1.47, "centre's_neighbours": [{"atoms": "In2–P5", "group": "PH₃, which leaves", "length_ang": 2.523, "bond_order": 0.73, "charge": -0.01}, {"atoms": "In2–O1", "group": "OH", "length_ang": 2.082, "bond_order": 0.53, "charge": -0.95, "hydrogen_bonds_accepted": 1, "angle_from_the_leaving_atom": 107}, {"atoms": "In2–O3", "group": "OH", "length_ang": 2.054, "bond_order": 0.61, "charge": -0.99, "hydrogen_bonds_accepted": 0, "angle_from_the_leaving_atom": 129}, {"atoms": "In2–F6", "group": "F", "length_ang": 2.099, "bond_order": 0.38, "charge": -0.69, "hydrogen_bonds_accepted": 1, "angle_from_the_leaving_atom": 102}], "other_changing_bonds": [{"atoms": "O4–H11", "length_ang": 1.347, "bond_order": 0.31}, {"atoms": "P5–H11", "length_ang": 1.615, "bond_order": 0.63}]}, "intermediate 2", "saddle 3", "the products' complex"], "barrier_at_25_C_kJ_per_mol": {"ωB97M-V": 96.2, "PBE0-D3(BJ)": 85.1, "r²SCAN-D4": 81.5, "LC-ωPBE-D3(BJ)": 78.8, "CCSD(T)": 96.4, "ωB97M-V in C-PCM": 98.4}}, "net_reaction": {"about": "That bond's reaction with the neutral reagent, between separate molecules in the continuum with no explicit water, each at 1 mol/L but for water, which is pure. Against eight measured equilibria, ωB97M-V's net reactions are 28 kJ/mol (109%) too favourable for the four in which HF replaces a borate's OH, and 6 (47%) off on average for the rest. Against the NBS tables (Wagman et al., J. Phys. Chem. Ref. Data 11, Suppl. 2, 1982), ωB97M-V in SMD hydrates a lone HF 14 kJ/mol (43%) too weakly, and a water 4 kJ/mol (16%) too strongly, which by itself makes the side with HF too high.", "smiles": "F + [OH][In]([OH])(<-[OH2])[PH2] >> P + [OH][In]([OH])(<-[OH2])[F]", "free_energy_at_25_C_kJ_per_mol": {"ωB97M-V": -19.4, "PBE0-D3(BJ)": -7.4, "r²SCAN-D4": -18.3, "LC-ωPBE-D3(BJ)": -23.5, "CCSD(T)": -17.1, "ωB97M-V in C-PCM": -15.3}, "energy_without_thermal_terms_by_ωB97M-V_kJ_per_mol": -11.1}, "other_saddles_or_held_points": {"about": "These are the structures' own B3LYP-D4 energies, with no thermal terms, above the reactants' complex. None is on the paths above.", "list": [{"between": ["intermediate 2", "an intermediate with the bond whole, and a new group other than water on the metal"], "is_a_saddle": true, "energy_kJ_per_mol": 101.1, "changing_bonds_ang": ["O–H 1.02", "O–H 1.26", "P–H 1.68", "O–H 1.56"]}]}, "starts_in_the_search": 9282, "series": ["In(OH)₂(H₂O) bound to an element of group V, in which what changes is the group that leaves", "M(OH)₂(H₂O)–PH₂, in which what changes is the element M", "In(OH)₂(H₂O)–PH₂ with each etchant"], "structures_ang": {"the separate cluster": ["O -0.096 2.036 -0.997", "In -0.152 0.070 -0.342", "O -2.199 -0.235 -0.430", "O -0.206 0.541 1.936", "P 1.709 -1.598 -0.503", "H 0.818 2.290 -1.194", "H -2.398 -1.174 -0.298", "H -0.864 1.218 2.169", "H 0.638 0.872 2.288", "H 0.824 -2.685 -0.745", "H 1.926 -1.335 -1.884"], "the reactants' complex": ["O 0.851 -1.090 1.164", "In 0.840 -0.674 -1.013", "O 1.488 1.264 -0.782", "O -1.321 -0.284 -1.154", "P 1.509 -2.599 -2.446", "F -2.270 1.192 0.561", "O -0.413 3.072 0.005", "O -0.814 0.370 2.513", "H 0.654 -2.017 1.378", "H 1.978 1.550 -1.568", "H -1.745 0.326 -0.425", "H -1.854 -1.094 -1.195", "H 2.735 -2.771 -1.745", "H 0.797 -3.518 -1.625", "H 0.208 -0.521 1.715", "H 0.300 2.457 -0.299", "H -1.154 2.463 0.223", "H -0.368 1.142 2.893", "H -1.418 0.733 1.800"], "saddle 1": ["O 2.454 0.010 1.086", "In 0.575 -0.057 0.244", "O -0.982 0.006 1.631", "O 0.597 2.273 0.307", "P 0.095 -0.337 -2.235", "F 0.050 -3.184 -2.111", "O -1.778 2.519 1.523", "O 0.567 -2.445 0.344", "H 2.792 -0.894 1.177", "H -1.621 -0.699 1.449", "H -0.267 2.564 0.715", "H 0.624 2.671 -0.578", "H 1.072 0.295 -3.025", "H -1.084 0.339 -2.595", "H 0.026 -1.895 -2.406", "H -1.607 1.538 1.655", "H -1.751 2.911 2.409", "H 0.347 -2.840 -0.549", "H -0.109 -2.775 0.957"], "intermediate 1": ["O 0.981 2.299 -0.585", "In 0.225 0.556 0.276", "O 0.435 0.837 2.332", "O 0.049 -0.503 -1.796", "P -2.407 1.119 0.045", "F 1.224 -2.606 -0.896", "O -0.459 -1.621 0.785", "O 2.287 -0.518 0.160", "H 0.617 2.408 -1.476", "H 0.469 1.788 2.519", "H 0.556 -0.020 -2.468", "H 0.509 -1.388 -1.676", "H -3.316 0.205 0.612", "H -2.931 1.256 -1.255", "H -2.829 2.326 0.636", "H -0.273 -1.824 1.716", "H 0.141 -2.212 0.242", "H 2.645 -0.678 1.048", "H 2.077 -1.422 -0.223"], "saddle 2": ["O 1.522 0.569 -1.293", "In 0.155 -0.148 0.070", "O -1.138 -0.996 1.430", "O -0.812 -1.530 -1.614", "P -1.720 1.652 -0.929", "F 2.035 -0.216 1.844", "O 0.546 1.762 1.504", "O 1.437 -2.139 0.358", "H 2.377 0.135 -1.151", "H -1.592 -0.288 1.910", "H -1.264 -2.301 -1.232", "H -0.145 -1.900 -2.216", "H -2.683 1.218 -1.863", "H -2.566 2.258 0.023", "H 1.245 1.177 1.915", "H -0.151 1.858 2.174", "H -1.243 2.803 -1.590", "H 1.949 -1.619 1.039", "H 2.049 -2.295 -0.379"], "intermediate 2": ["O 1.152 -1.283 -0.172", "In -0.068 0.053 0.913", "O 1.119 1.845 0.034", "O -1.263 -1.824 1.693", "P -1.564 0.011 -1.440", "F 1.144 0.047 2.614", "O 2.459 0.377 -1.756", "O -1.567 1.280 1.677", "H 1.763 -1.733 0.431", "H 0.548 2.538 -0.334", "H -0.698 -2.598 1.851", "H -1.712 -1.655 2.538", "H -2.559 0.986 -1.658", "H -0.833 0.139 -2.640", "H 2.010 -0.359 -1.237", "H 1.651 1.484 -0.731", "H -1.352 1.504 2.596", "H -2.302 -1.154 -1.735", "H 2.071 0.342 -2.643"], "saddle 3": ["O 1.498 -0.795 -0.379", "In -0.507 -0.525 -0.806", "O -2.230 0.487 -0.342", "O -1.089 -2.045 0.814", "P 0.331 2.389 0.975", "F -0.884 -1.933 -2.253", "O 1.407 -2.569 1.599", "O 0.046 0.964 -2.522", "H 1.880 0.055 -0.111", "H -2.240 1.330 -0.819", "H -0.244 -2.364 1.242", "H -1.623 -1.649 1.521", "H 1.388 3.190 1.482", "H -0.373 2.302 2.203", "H 1.600 -1.920 0.862", "H 1.767 -3.418 1.301", "H 0.423 1.792 -2.177", "H -0.427 3.473 0.462", "H -0.723 1.236 -3.052"], "the products' complex": ["O 0.660 -2.338 1.538", "In -0.222 -0.845 0.403", "O -0.929 0.303 -1.170", "O -2.146 -2.181 0.219", "P 0.881 3.426 -0.508", "F -1.022 0.284 1.973", "O 0.669 -2.123 -1.370", "O 1.779 0.328 0.373", "H 0.540 -2.126 2.476", "H -1.342 1.101 -0.808", "H -2.335 -2.687 1.027", "H -2.953 -1.670 0.039", "H -0.452 3.740 -0.142", "H 0.704 3.645 -1.897", "H 0.119 -2.095 -2.170", "H 0.758 -3.065 -1.152", "H 1.629 1.279 0.166", "H 1.418 4.708 -0.225", "H 2.244 0.315 1.227"], "saddle 4": ["O 1.394 0.315 -1.508", "In 0.401 -0.985 0.034", "O -0.972 -1.596 -1.429", "O -1.066 0.442 0.874", "P 1.692 -2.412 1.615", "F 2.107 0.914 0.759", "O 0.362 2.510 1.716", "O -2.678 0.445 -1.277", "H 0.782 0.922 -1.959", "H -1.333 -2.467 -1.205", "H -0.664 1.309 1.175", "H -1.751 0.630 0.175", "H 1.287 -3.626 0.990", "H 2.879 -2.293 0.839", "H 1.850 0.834 -0.773", "H 1.137 1.979 1.359", "H 0.322 3.312 1.174", "H -2.159 -0.395 -1.441", "H -3.591 0.162 -1.118"], "intermediate 3": ["O -1.754 0.985 -0.154", "In -1.302 -1.033 -0.195", "O 0.614 -0.852 -1.316", "O 2.111 0.983 -0.260", "P -2.649 -3.032 -0.838", "F -0.390 -1.133 1.678", "O 0.120 2.840 -0.449", "O 1.908 0.000 2.301", "H -2.545 1.168 -0.684", "H 1.108 -1.687 -1.366", "H 2.121 0.709 0.690", "H 1.249 -0.157 -0.919", "H -1.480 -3.803 -1.090", "H -2.769 -2.591 -2.185", "H 1.469 1.737 -0.297", "H 0.039 3.449 0.300", "H -0.619 2.173 -0.329", "H 1.027 -0.420 2.130", "H 1.744 0.665 2.987"], "saddle 5": ["O -1.687 -0.957 -1.206", "In -1.650 0.703 0.049", "O -3.466 1.662 -0.009", "O 2.123 -0.859 0.587", "P -0.252 0.063 2.050", "F -0.362 1.997 -0.987", "O 2.223 1.496 -0.704", "O 0.630 -2.256 -1.135", "H 0.426 -3.163 -0.864", "H -3.540 2.260 0.750", "H 1.127 -0.487 1.414", "H 2.261 -0.008 0.080", "H -0.960 -0.854 2.848", "H -0.117 1.174 2.902", "H -2.005 -0.719 -2.090", "H 2.622 1.477 -1.587", "H 1.264 1.702 -0.854", "H -0.256 -1.786 -1.188", "H 1.619 -1.446 -0.053"]}, "run_times": ["search by a learned potential (OrbMol-v2) plus a model of solvation, 6 runs (8 to 19 atoms): 65 to 1,685 s each on 16 vCPUs (AMD EPYC, Intel Xeon).", "convergence of saddles, with the descents to their ends, by B3LYP-D4 in C-PCM water, in PySCF, 9 runs (19 atoms): 139 to 762 s each on 8 vCPUs (AMD EPYC, Intel Xeon).", "relaxation of the lowest candidates by B3LYP-D4 in C-PCM water, in PySCF, 9 runs (19 atoms): 121 to 393 s each on 8 vCPUs (AMD EPYC, Intel Xeon).", "vibrations by B3LYP-D4 in C-PCM water, in PySCF, 14 runs (19 atoms): 262 to 393 s each on 16 vCPUs (AMD EPYC, Intel Xeon).", "def2-TZVPD single points in PySCF, in four functionals in SMD water, and in ωB97M-V also in C-PCM and a vacuum, 21 runs (2 to 19 atoms): 11 to 507 s each on 4 vCPUs (AMD EPYC, Intel Xeon).", "relaxation of the lowest candidates by B3LYP-D4 in C-PCM water, in PySCF, 6 runs (2 to 11 atoms): 12 to 108 s each on 4 vCPUs (AMD EPYC, Intel Xeon).", "vibrations by B3LYP-D4 in C-PCM water, in PySCF, 5 runs (2 to 11 atoms): 7 to 165 s each on 4 vCPUs (AMD EPYC).", "search by a learned potential (OrbMol-v2) plus a model of solvation, 3 runs (2 to 9 atoms): 11 to 129 s each on 4 vCPUs (AMD EPYC)."]}